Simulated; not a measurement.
{"formula": "Co2Ni4Zn", "space_group": "C2/m", "property": "orbital make-up of the electronic states", "method": {"name": "r²SCAN, with Löwdin's projections of the states", "program": "our DFT code", "known_error": "In our tests on 61 crystals, our DFT code and VASP agreed within 0.05 eV on a centre and 1 point on a share nine times in ten, but another choice of orbitals often changes a share by 10 to 60% of itself, and typically moves a centre by 0.1 eV, or by 0.3 for an early metal's d and 0.7 for a metal's p."}, "notes": ["Our DFT code projects the states on free atoms' orbitals, made orthogonal by Löwdin's method, and our own script averages over energy, so counts and shares are approximate.", "A shell's centre is the mean energy of the middle 80% of its filled states, over all its element's atoms, and its marks are the means around their 10% and 90% points. Its count includes its share of the bonds, so a formally empty shell has one too.", "In our tests against measurement (in arXiv:1505.05245 and arXiv:2007.11150), r²SCAN put the d states of Zn and Cd 1.6 to 3.2 eV too high.", "Energies are from the Fermi level, and states are counted down to −12 eV, or −17 for Zn 3d. A shell may have gaps between its marks, so its centre is a mean and needn't be a level. Weight in a distant band can pull a mark far out, and the centre too.", "Densities of states are of both spins, and are converged to about 5%, except beside narrow peaks and in dips. Those at the Fermi level are averaged over about 0.1 eV, so beside a steep edge they take in its tail.", "The rest of the states lies in shells that aren't named, such as most elements' outer s, or in no orbital, as between the atoms. Most metals' empty p shells aren't projected on, so their neighbours' counts and shares take in part of that weight.", "The remaining notes are on the crystal's structure and ground state.", "r²SCAN puts the magnetic metals Cr, Fe and Co too low in energy beside many of their compounds, so one that has been made can seem unstable, most of all where that element is among its competing phases.", "r²SCAN can give a metal moments that are too large, or that the real one lacks, and can choose the wrong order."], "values": {"filled_shells": {"Co 3d": {"electrons_per_atom": 7.8, "centre_eV": -2.85, "lower_mark_eV": -4.8, "upper_mark_eV": -0.8}, "Ni 3d": {"electrons_per_atom": 8.9, "centre_eV": -2.15, "lower_mark_eV": -4.0, "upper_mark_eV": -0.7}, "Zn 3d": {"electrons_per_atom": 10.0, "centre_eV": -7.46, "lower_mark_eV": -7.6, "upper_mark_eV": -6.7}}, "states_at_the_fermi_level_per_eV_per_atom": 0.81, "mean_states_per_eV_per_atom_in_ranges_from_the_fermi_level": {"−1.5 to 0 eV": 1.56, "−0.3 to 0 eV": 0.84, "0 to 0.3 eV": 0.8, "0 to 1.5 eV": 0.73}, "shares_at_the_fermi_level_percent": {"Ni 3d": 59, "Co 3d": 27, "the rest": 13}, "states_at_the_fermi_level_per_eV_per_atom_of_its_element": {"Co 3d": 0.76, "Ni 3d": 0.84, "Zn 3d": 0.019}}, "structure": {"cell": {"a": 7.769, "b": 3.526, "c": 5.633, "beta": 99.34}, "sites": [["Co", "4i", 0.1478, 0, 0.4379], ["Ni", "4i", 0.2864, 0, 0.8532], ["Ni", "4i", 0.427, 0, 0.2905], ["Zn", "2a", 0, 0, 0]], "relaxed_in": "r²SCAN", "starting_structure": "a calculated one from the Alexandria database"}, "ground_state": {"method": "r²SCAN", "program": "our DFT code", "energy_above_hull_meV_per_atom": 55, "magnetic_order": "ferromagnetic"}, "notes_on_the_results": {"notes": ["Within 1.5 eV of the Fermi level the density of states, per eV and atom and averaged over about 0.1 eV, is highest (2.61) at −1.15 eV. Within 1.5 eV of the Fermi level it is lowest (0.35) at the upper end of that range."]}, "run_times": {"this_property": ["Our DFT code, r²SCAN single point with density of states (7 atoms, 847 k-points, 4,800-point k-mesh for the density of states, spin-polarised): 58 s on 16 vCPUs (AMD EPYC)."]}}